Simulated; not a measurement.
{"formula": "Sc3AuGe3", "space_group": "C2/m", "property": "relaxed structure and formation energy", "method": {"name": "r²SCAN", "program": "our DFT code", "known_error": "On alloys and other crystals with few anions or none in our tests, it missed measured formation enthalpies by 0.05 eV per atom and volumes by 1.5% on average. Its competing phases and elements may have used any of our builds. Put on one zero, their energies agreed within 0.13 meV per atom in nine of ten, but about one magnetic run in fifty ended in another state."}, "notes": ["A learned potential took the relaxation's first steps, and DFT finished it. No distortion of lower symmetry was looked for, except any that an order of spins or orbitals brings, so the crystal may be unstable against one.", "The values with spin–orbit coupling rest on a further run, with no atom moved. All the others leave it out. In our tests on six compounds, our DFT code and VASP differed by 0.01 eV per atom on average in the coupling's effect on the formation energy.", "The hull is built from a list of measured and predicted phases of these elements, in the same method. Most of those were relaxed by a learned potential and then loosely by DFT, which in a few left the potential's cell as it was.", "In our tests the cohesive energies of 22 transition metals missed by 0.4 eV per atom on average, and a compound carries its elements' errors in proportion.", "The states at the Fermi level are averaged over about 0.1 eV.", "A label such as Sc1 counts that element's sites, in the structure's order.", "The formation energy is relative to hcp Sc (ferromagnetic in r²SCAN, unlike the real metal; the moments lower that metal by about 40 meV per Sc atom), fcc Au and diamond Ge.", "Our list of phases has no other structure of this formula, so none was compared."], "structure": {"cell": {"a": 10.226, "b": 4.124, "c": 13.275, "beta": 109.15}, "sites": [["Sc", "4i", 0.0201, 0, 0.3724], ["Sc", "4i", 0.1037, 0, 0.9264], ["Sc", "4i", 0.2319, 0, 0.2201], ["Au", "4i", 0.2682, 0, 0.6164], ["Ge", "4i", 0.3744, 0, 0.4529], ["Ge", "4i", 0.3768, 0, 0.9254], ["Ge", "4i", 0.4939, 0, 0.7775]], "relaxed_in": "r²SCAN", "before_relaxation": {"source": "a calculated one from the Alexandria database", "space_group": "C2/m", "cell": {"a": 10.306, "b": 4.15, "c": 13.293, "beta": 108.94}, "sites": [["Sc", "4i", 0.0179, 0, 0.372], ["Sc", "4i", 0.104, 0, 0.9257], ["Sc", "4i", 0.2303, 0, 0.2202], ["Au", "4i", 0.2717, 0, 0.6153], ["Ge", "4i", 0.3747, 0, 0.4501], ["Ge", "4i", 0.3773, 0, 0.9256], ["Ge", "4i", 0.4965, 0, 0.7782]]}}, "values": {"formation_energy_eV_per_atom": -0.797, "energy_above_hull_meV_per_atom": 51, "cohesive_energy_eV_per_atom": 4.67, "band_gap_eV": 0.0, "states_at_fermi_level_per_eV_per_atom": 0.45, "unenhanced_sommerfeld_coefficient_mJ_per_K2_per_mol_of_atoms": 1.07, "density_g_per_cm3": 6.9, "volume_Å3_per_atom": 18.89, "magnetic_order": "none", "formation_energy_with_spin_orbit_eV_per_atom": -0.808, "band_gap_with_spin_orbit_eV": 0.0, "states_at_fermi_level_with_spin_orbit_per_eV_per_atom": 0.45, "dimensions_of_bonding": 3, "is_polar": false, "nearest_neighbours_Å": {"Ge–Ge": 2.46, "Au–Ge": 2.52, "Sc–Ge": 2.79}, "neighbours": {"Sc1": "6 Ge (2 at 2.84, 2 at 2.94 and 2 at 3.03 Å), 4 Au (2 at 2.96, 1 at 3.00 and 1 at 3.40 Å) and 4 Sc (1 at 3.41, 1 at 3.54 and 2 at 3.62 Å) [1 more Ge at 3.42 Å]", "Sc2": "7 Ge at 2.80 to 3.10 Å and 8 Sc at 3.32 to 3.75 Å", "Sc3": "6 Ge (3 at 2.79, 1 at 2.95 and 2 at 3.10 Å), 2 Au at 2.99 Å and 7 Sc at 3.34 to 3.68 Å", "Au": "4 Ge (2 at 2.52, 1 at 2.58 and 1 at 2.73 Å) and 6 Sc (5 at 2.96 to 3.00 and 1 at 3.40 Å)", "Ge1": "1 Ge at 2.46 Å, 3 Au (2 at 2.52 and 1 at 2.73 Å) and 5 Sc (2 at 2.94, 1 at 2.95 and 2 at 3.03 Å)", "Ge2": "2 Ge at 2.61 and 2.65 Å and 7 Sc at 2.79 to 3.10 Å", "Ge3": "1 Au at 2.58 Å, 1 Ge at 2.61 Å and 7 Sc at 2.79 to 3.10 Å"}, "shortest_distances_of_other_pairs_Å": {"Au–Au": 3.63}, "lowest_mixture_of_other_formulas": [{"formula": "ScGe", "space_group": "Cmcm", "share_of_atoms": 0.571, "formation_energy_eV_per_atom": -0.895, "structure_is_from": "the Materials Project"}, {"formula": "ScAuGe", "space_group": "P6_3mc", "share_of_atoms": 0.429, "formation_energy_eV_per_atom": -0.786, "structure_is_from": "the Materials Project"}], "energy_above_that_mixture_meV_per_atom": 51}, "notes_on_the_results": {"notes": ["No lower state came from starting with parallel or opposed spins."]}, "run_times": {"relaxation_and_ground_state": ["The learned potential PET-MAD, first guess at the structure, which DFT may not use (14 atoms): 15 s on 4 vCPUs (AMD EPYC).", "Our DFT code, r²SCAN single point, 2 runs (14 atoms): 48 s (144 k-points, light settings) and 70 s (36 k-points, spin-polarised) on 4 vCPUs (Intel Xeon).", "Our DFT code, r²SCAN single point, 9 runs: from 9 s (14 atoms, 144 k-points, spin-polarised, light settings) to 64 s (28 atoms, 72 k-points, spin-polarised, light settings) on 16 vCPUs, summing to 3.6 min.", "Our DFT code, r²SCAN relaxation (14 atoms, 144 k-points, 5 steps): 10 s on 16 vCPUs (AMD EPYC).", "Our DFT code, r²SCAN single point with band energies (14 atoms, 200 k-points, bands at 253 k-points): 57 s on 16 vCPUs (Intel Xeon).", "Our DFT code, r²SCAN single point with density of states (14 atoms, 100 k-points, 800-point k-mesh for the density of states): 11 s on 16 vCPUs (AMD EPYC).", "Our DFT code, r²SCAN+SOC single point with density of states (14 atoms, 100 k-points, 800-point k-mesh for the density of states): 88 s on 16 vCPUs (Intel Xeon).", "Together these used 1.9 vCPU-hours."]}}